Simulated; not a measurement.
{"formula": "Ti6PdAs2", "space_group": "P-62m", "property": "electric field gradients and quadrupole couplings", "method": {"name": "r²SCAN", "program": "dft", "known_error": "In our tests on 74 crystals, 83 quadrupole couplings of various elements lay typically 10% from the measured ones, and within 25% four times in five, though small ones can be far off."}, "notes": ["The gradients are for atoms at rest. Vzz is the tensor's principal value of largest size. A coupling is the size of eQVzz/h, for the isotope's tabulated quadrupole moment Q (Stone, IAEA, INDC(NDS)-0833, 2021). A site's number counts its element's sites in the structure's order."], "caution": "Some of these results are doubtful; see the notes after them.", "structure": {"cell": {"a": 7.037, "c": 3.402}, "sites": [["Ti", "3f", 0.4141, 0, 0], ["Ti", "3g", 0.7368, 0, 0.5], ["Pd", "1a", 0, 0, 0], ["As", "2d", "1/3", "2/3", 0.5]], "relaxed_in": "r²SCAN", "starting_structure": "a calculated one from the Open Quantum Materials Database"}, "values": {"sites": {"Ti1": {"Vzz_1e21_V_per_m2": -3.75, "asymmetry": 0.62, "isotope": "49Ti", "quadrupole_coupling_size_MHz": 22.4, "highest_NQR_line_MHz": 4.61}, "Ti2": {"Vzz_1e21_V_per_m2": 1.83, "asymmetry": 0.97, "isotope": "49Ti", "quadrupole_coupling_size_MHz": 10.9, "highest_NQR_line_MHz": 2.1}, "Pd": {"Vzz_1e21_V_per_m2": null}, "As": {"Vzz_1e21_V_per_m2": 2.23, "asymmetry": 0.0, "Vzz_axis": "along c", "isotope": "75As", "quadrupole_coupling_size_MHz": 16.8, "highest_NQR_line_MHz": 8.39}}}, "ground_state": {"method": "r²SCAN", "program": "dft", "energy_above_hull_meV_per_atom": 60, "magnetic_order": "none"}, "notes_on_the_results": {"notes": ["In 10²¹ V/m², Vzz comes out as +16.3 (asymmetry 0.00) at Pd. That isn't given as a value, since it's what is left of large parts that cancel, on which our codes have disagreed.", "By Löwdin's projections, As's p orbital along the axis of Vzz holds 1.30 electrons, and the two across it 1.35 each on average. These counts move charge from anions to cations, so they compare only between sites with like neighbours, and to about 0.03 electron. In our tests an imbalance of under 0.2 electron followed the gradient poorly.", "At Ti1 and Ti2, a coarser mesh of k-points may change the gradient by up to a quarter, or by 0.04 × 10²¹ V/m² where it is small.", "Where the asymmetry is near 1, Vzz's sign and axis say little."]}, "run_times": {"this_property": ["r²SCAN single point with electric field gradients (9 atoms, 3,456 k-points): 20 s on 16 vCPUs (AMD EPYC).", "r²SCAN single point with electric field gradients (9 atoms, 1,539 k-points): 40 s on 4 vCPUs (AMD EPYC).", "r²SCAN single point (9 atoms, 735 k-points): 28 s on 4 vCPUs (AMD EPYC).", "Together these used 9.9 vCPU-minutes."]}}